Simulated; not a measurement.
{"material": "Pm-3m AuZn(100) on P2₁/m NbSe₃(10-1)", "family": "joints between two conductors", "design": {"substrate": "NbSe3", "film": "AuZn", "fit": 1}, "method": "One abrupt interface between two stoichiometric slabs in vacuum, at 0 K, with the film strained to the substrate. Indices are on the axes of each space group's standard setting. Each crystal was relaxed beforehand in r²SCAN+rVV10 in VASP. The learned potential PET-MAD ranked its faces and endings, and with D3 chose the arrangement, and but for magnetic metals and some other magnets set the film's thinning and inner displacements and each slab's far face, which DFT holds as they are. r²SCAN+rVV10 in our DFT code (PAW, 480 eV, dipole correction) relaxed up to 6 Å on each side of the interface, and the same atoms of each slab alone, for up to three pairs of endings. The values are those of the pair with the highest work of separation less the cost of its two cuts, which is the potential's less what the bare slabs gain in DFT.", "check_against_measurements": {"summary": "The works were compared with published values for 30 pairs. The 6 pairs of solid elements, whose values rest on estimated surface energies, were 0.27 J/m² off (root mean square), but the 24 of a metal on a carbide, nitride or boride, mostly measured as liquid drops and then raised by 28% (the median by which the solid metals' calculated surface energies exceed their liquids' measured surface tensions), were 1.3 J/m² too high on average, and their differences hardly beat predicting none (1.15 against 1.26 J/m²). The work functions of 41 faces, nearly all of elements, were 0.31 eV off, and 0.11 eV too low on average. Works between other compounds, and the distance, are unchecked. About a fifth of the library was added after this comparison: most of its magnets, ordered alloys and semimetals, every crystal of over 24 atoms, and those with Pr, Nd or a noble gas.", "properties": {"work of separation": {"bar": "missed, with an error in a change of 1.18 J/m², against a bar of 0.45 and 1.44 for predicting no change", "least_change_taken_as_resolved": "1.45 J/m²"}, "contact potential": {"bar": "missed, with an error in a change of 0.41 eV, against a bar of 0.30 and 0.82 for predicting no change", "least_change_taken_as_resolved": "0.45 eV"}}}, "warnings": ["Nothing tests whether the two crystals would react, or whether this interface could be grown. Other faces, endings or oxygen contents can give very different values."], "caution": "Some of these results are doubtful; see the notes after them.", "substrate": {"formula": "NbSe3", "space_group": "P2_1/m", "lattice_lengths_A": [10.082, 3.496, 15.575], "face": "(10-1)", "cells_in_the_ending": 1, "outer_planes_before_relaxing": "Se, Se₄ at 0.9 Å, Se at 1.5 Å, Nb₂ at 2.1 Å", "bare_work_function_eV": 4.75}, "film": {"formula": "AuZn", "space_group": "Pm-3m", "lattice_lengths_A": [3.14, 3.14, 3.14], "face": "(100)", "cells_in_the_ending": 1, "outer_planes_before_relaxing": "Zn, Au at 1.6 Å", "note": "The lattice lengths are the unstrained crystal's, and the bare levels the strained film's.", "bare_work_function_eV": 4.51}, "fit": "11 cells of AuZn(100) on 2 of NbSe₃(10-1), with [021] along [010], in 109.9 Å² and 184 atoms; the film is strained by +3.2% and −1.8% in the plane and −0.8% along its normal", "values": {"work_of_separation_J_per_m2": 0.85, "shortest_distance_across_A": 2.41, "contact_potential_eV": -0.24}, "standard_errors": {}, "definitions": {"work_of_separation_J_per_m2": "The energy to part the interface into two relaxed slabs, with the film still strained.", "shortest_distance_across_A": "The shortest distance between an atom of the substrate and one of the film.", "contact_potential_eV": "The film's work function less the substrate's, on the bare faces that join."}, "search": ["the learned potential PET-MAD, with D3's dispersion, relaxed 32 placings of 2 pairs of endings, and has a work of separation of 0.99 J/m² for this one", "NbSe₃ ends, before relaxing and in one cell of its face, in Se, Se₄ at 0.9 Å, Se at 1.5 Å, Nb₂ at 2.1 Å", "AuZn ends, before relaxing and in one cell of its face, in Zn, Au at 1.6 Å"], "other_endings": ["in the same DFT with AuZn ending in Au, Zn at 1.6 Å, which ranks 0.21 J/m² behind: contact potential +0.19 eV and work of separation 0.75 J/m² (its joined cell's furthest atom, of Au, moved 0.57 Å)"], "bonding": "shortest distance across 2.41 Å (Zn–Se, the film's atom first); contacts within 1.17 times their covalent radii and 0.7 Å of both atoms' shortest: Zn–Se 9.1 per nm² at 2.41–2.77 Å", "structure": {"cell_A": [[-6.992, 0.0, 0.0], [-3.496, -15.713, 0.0], [0.0, 0.0, 43.2]], "symbols": "Se Se Se Se Se Se Nb Nb Nb Se Se Se Se Se Se Nb Nb Nb Se Se Se Se Se Se Se Se Se Se Se Se Nb Nb Nb Se Se Se Se Se Se Nb Nb Nb Se Se Se Se Se Se Se Se Se Se Se Se Nb Nb Nb Se Se Se Se Se Se Nb Nb Nb Se Se Se Se Se Se Se Se Se Se Se Se Nb Nb Nb Se Se Se Se Se Se Nb Nb Nb Se Se Se Se Se Se Au Zn Au Zn Au Zn Au Zn Au Zn Au Zn Au Zn Au Zn Au Zn Au Zn Au Zn Au Zn Au Zn Au Zn Au Zn Au Zn Au Zn Au Zn Au Zn Au Zn Au Zn Au Zn Au Zn Au Zn Au Zn Au Zn Au Zn Au Zn Au Zn Au Zn Au Zn Au Zn Au Zn Au Zn Au Zn Au Zn Au Zn Au Zn Au Zn Au Zn Au Zn Au Zn Au Zn Au Zn", "substrate_atoms": 96, "positions_from_the_learned_potential_A": [[-6.12, -5.28, 6.78], [-4.37, -15.43, 7.58], [-4.37, -12.68, 7.58], [-4.37, -2.62, 7.71], [-4.37, -10.22, 7.83], [-6.12, -7.1, 8.29], [-4.37, -5.16, 8.77], [-6.12, -1.08, 8.98], [-6.12, -11.58, 9.26], [-6.12, -14.16, 10.18], [-6.12, -3.78, 10.18], [-6.12, -9.1, 10.46], [-4.37, -1.01, 10.96], [-4.37, -6.35, 11.25], [-4.37, -11.67, 11.25], [-4.37, -14.25, 12.15], [-4.37, -9.06, 12.44], [-6.12, -4.98, 12.66], [-4.37, -3.02, 13.1], [-6.12, -15.62, 13.58], [-6.12, -7.51, 13.74], [-6.12, -13.16, 13.85], [-6.12, -10.42, 13.86], [-4.37, -4.83, 14.64], [-6.12, -1.91, 16.26], [-4.37, -12.03, 17.04], [-4.37, -9.3, 17.05], [-4.37, -14.95, 17.17], [-4.37, -6.84, 17.33], [-6.12, -3.72, 17.8], [-4.37, -1.77, 18.25], [-6.12, -13.4, 18.46], [-6.12, -8.21, 18.75], [-6.15, -10.78, 19.79], [-6.11, -0.37, 19.61], [-6.1, -5.74, 20.0], [-4.38, -13.35, 20.46], [-4.34, -2.97, 20.67], [-4.32, -8.29, 20.75], [-4.25, -10.91, 21.73], [-4.19, -5.66, 21.89], [-5.94, -1.5, 22.08], [-4.36, -15.3, 22.46], [-6.18, -12.29, 23.13], [-6.06, -4.11, 23.14], [-6.15, -9.69, 23.25], [-6.02, -7.04, 23.33], [-4.32, -1.46, 24.2], [-2.62, -5.28, 6.78], [-7.87, -15.43, 7.58], [-7.86, -12.68, 7.58], [-0.88, -2.62, 7.71], [-7.87, -10.22, 7.83], [-2.62, -7.1, 8.29], [-7.87, -5.16, 8.77], [-2.62, -1.08, 8.98], [-2.62, -11.58, 9.26], [-9.61, -14.16, 10.18], [-2.62, -3.78, 10.18], [-2.62, -9.1, 10.46], [-0.88, -1.01, 10.96], [-7.87, -6.35, 11.25], [-7.86, -11.67, 11.25], [-7.87, -14.25, 12.15], [-7.87, -9.06, 12.44], [-2.62, -4.98, 12.66], [-0.87, -3.02, 13.1], [-9.61, -15.62, 13.58], [-2.62, -7.51, 13.74], [-9.61, -13.16, 13.85], [-2.62, -10.42, 13.86], [-7.87, -4.83, 14.64], [-2.62, -1.91, 16.26], [-7.87, -12.03, 17.04], [-7.87, -9.3, 17.05], [-7.87, -14.95, 17.17], [-7.87, -6.84, 17.33], [-2.62, -3.72, 17.8], [-0.87, -1.77, 18.25], [-9.61, -13.4, 18.46], [-2.62, -8.21, 18.75], [-2.65, -10.8, 19.66], [-2.62, -0.36, 19.61], [-2.58, -5.7, 19.88], [-7.88, -13.31, 20.42], [-0.86, -2.87, 20.75], [-7.91, -8.28, 20.77], [-8.07, -10.9, 21.76], [-7.96, -5.62, 21.9], [-2.75, -1.47, 22.08], [-7.86, -15.18, 22.35], [-9.65, -12.61, 23.07], [-2.63, -3.98, 23.18], [-2.73, -9.67, 23.39], [-2.53, -6.84, 23.54], [-0.82, -1.52, 23.91], [-4.54, -12.07, 36.42], [-9.47, -12.78, 35.03], [-4.53, -12.06, 33.38], [-9.46, -12.77, 31.85], [-4.53, -12.06, 30.32], [-9.42, -12.56, 28.78], [-4.59, -12.05, 27.07], [-9.5, -12.47, 25.5], [-10.26, -14.92, 36.42], [-8.2, -15.63, 35.03], [-10.25, -14.91, 33.38], [-8.19, -15.63, 31.85], [-10.25, -14.84, 30.25], [-8.23, -15.58, 28.77], [-10.1, -14.5, 27.14], [-8.09, -15.5, 25.94], [-2.95, -7.78, 36.42], [-7.88, -8.49, 35.03], [-2.94, -7.77, 33.38], [-7.87, -8.49, 31.85], [-2.97, -7.8, 30.28], [-7.85, -8.43, 28.76], [-3.07, -7.78, 27.22], [-7.84, -8.29, 25.97], [-8.68, -10.64, 36.42], [-6.61, -11.35, 35.03], [-8.66, -10.63, 33.38], [-6.6, -11.35, 31.85], [-8.63, -10.57, 30.32], [-6.58, -11.37, 28.8], [-8.49, -10.55, 27.08], [-6.49, -11.31, 25.46], [-7.4, -13.49, 36.42], [-5.33, -14.21, 35.03], [-7.39, -13.49, 33.38], [-5.33, -14.2, 31.85], [-7.42, -13.5, 30.29], [-5.36, -14.19, 28.78], [-7.44, -13.25, 27.03], [-5.43, -14.47, 26.07], [-1.37, -3.5, 36.42], [-6.29, -4.21, 35.03], [-1.35, -3.49, 33.38], [-6.28, -4.2, 31.85], [-1.35, -3.49, 30.34], [-6.29, -4.22, 28.88], [-1.24, -3.42, 27.14], [-6.21, -4.12, 25.62], [-7.09, -6.35, 36.42], [-5.02, -7.06, 35.03], [-7.08, -6.34, 33.38], [-5.01, -7.06, 31.85], [-7.12, -6.37, 30.32], [-5.14, -7.16, 28.77], [-7.15, -6.12, 27.18], [-5.23, -7.17, 25.71], [-5.81, -9.21, 36.42], [-3.75, -9.92, 35.03], [-5.8, -9.2, 33.38], [-3.74, -9.92, 31.85], [-5.79, -9.25, 30.29], [-3.67, -9.98, 28.74], [-5.74, -9.34, 27.14], [-3.62, -9.91, 25.72], [-5.5, -2.07, 36.42], [-3.43, -2.78, 35.03], [-5.49, -2.06, 33.38], [-3.42, -2.78, 31.85], [-5.44, -2.04, 30.36], [-3.42, -3.03, 28.83], [-5.44, -2.17, 27.38], [-3.45, -3.14, 25.81], [-4.23, -4.92, 36.42], [-2.16, -5.64, 35.03], [-4.22, -4.91, 33.38], [-2.15, -5.63, 31.85], [-4.25, -5.03, 30.32], [-2.19, -5.62, 28.78], [-4.36, -5.13, 27.18], [-2.24, -5.58, 25.73], [-2.64, -0.64, 36.42], [-0.57, -1.35, 35.03], [-2.63, -0.63, 33.38], [-0.56, -1.35, 31.85], [-2.64, -0.61, 30.34], [-0.52, -1.31, 28.91], [-2.74, -0.92, 27.43], [-0.45, -1.02, 26.25]], "relaxed_positions_A": [[-6.12, -5.28, 6.78], [-4.37, -15.43, 7.58], [-4.37, -12.68, 7.58], [-4.37, -2.62, 7.71], [-4.37, -10.22, 7.83], [-6.12, -7.1, 8.29], [-4.37, -5.16, 8.77], [-6.12, -1.08, 8.98], [-6.12, -11.58, 9.26], [-6.12, -14.16, 10.18], [-6.12, -3.78, 10.18], [-6.12, -9.1, 10.46], [-4.37, -1.01, 10.96], [-4.37, -6.35, 11.25], [-4.37, -11.67, 11.25], [-4.37, -14.25, 12.15], [-4.37, -9.06, 12.44], [-6.12, -4.98, 12.66], [-4.37, -3.02, 13.1], [-6.12, -15.62, 13.58], [-6.12, -7.51, 13.74], [-6.12, -13.16, 13.85], [-6.12, -10.42, 13.86], [-4.37, -4.83, 14.64], [-6.12, -1.91, 16.26], [-4.37, -12.03, 17.04], [-4.37, -9.3, 17.05], [-4.37, -14.95, 17.17], [-4.37, -6.84, 17.33], [-6.12, -3.72, 17.8], [-4.37, -1.77, 18.25], [-6.12, -13.4, 18.46], [-6.12, -8.21, 18.75], [-6.16, -10.79, 19.8], [-6.1, -0.37, 19.62], [-6.09, -5.73, 20.01], [-4.37, -13.35, 20.45], [-4.34, -2.97, 20.67], [-4.32, -8.29, 20.75], [-4.25, -10.91, 21.72], [-4.19, -5.66, 21.89], [-5.93, -1.51, 22.09], [-4.35, -15.3, 22.46], [-6.18, -12.27, 23.11], [-6.06, -4.1, 23.16], [-6.15, -9.72, 23.25], [-5.99, -7.07, 23.35], [-4.35, -1.38, 24.19], [-2.62, -5.28, 6.78], [-7.87, -15.43, 7.58], [-7.86, -12.68, 7.58], [-0.88, -2.62, 7.71], [-7.87, -10.22, 7.83], [-2.62, -7.1, 8.29], [-7.87, -5.16, 8.77], [-2.62, -1.08, 8.98], [-2.62, -11.58, 9.26], [-9.61, -14.16, 10.18], [-2.62, -3.78, 10.18], [-2.62, -9.1, 10.46], [-0.88, -1.01, 10.96], [-7.87, -6.35, 11.25], [-7.86, -11.67, 11.25], [-7.87, -14.25, 12.15], [-7.87, -9.06, 12.44], [-2.62, -4.98, 12.66], [-0.87, -3.02, 13.1], [-9.61, -15.62, 13.58], [-2.62, -7.51, 13.74], [-9.61, -13.16, 13.85], [-2.62, -10.42, 13.86], [-7.87, -4.83, 14.64], [-2.62, -1.91, 16.26], [-7.87, -12.03, 17.04], [-7.87, -9.3, 17.05], [-7.87, -14.95, 17.17], [-7.87, -6.84, 17.33], [-2.62, -3.72, 17.8], [-0.87, -1.77, 18.25], [-9.61, -13.4, 18.46], [-2.62, -8.21, 18.75], [-2.65, -10.8, 19.66], [-2.63, -0.35, 19.61], [-2.58, -5.7, 19.9], [-7.88, -13.32, 20.44], [-0.87, -2.85, 20.77], [-7.91, -8.27, 20.77], [-8.08, -10.89, 21.75], [-7.96, -5.59, 21.9], [-2.77, -1.46, 22.08], [-7.87, -15.14, 22.4], [-9.65, -12.53, 23.11], [-2.66, -3.96, 23.19], [-2.76, -9.63, 23.4], [-2.47, -6.81, 23.62], [-0.83, -1.5, 23.92], [-4.55, -12.07, 36.49], [-9.48, -12.78, 35.09], [-4.54, -12.06, 33.45], [-9.47, -12.77, 31.92], [-4.54, -12.08, 30.38], [-9.43, -12.53, 28.81], [-4.61, -12.08, 27.1], [-9.48, -12.47, 25.58], [-10.27, -14.92, 36.49], [-8.2, -15.63, 35.09], [-10.26, -14.91, 33.45], [-8.2, -15.63, 31.92], [-10.23, -14.83, 30.3], [-8.21, -15.58, 28.78], [-10.12, -14.5, 27.2], [-8.06, -15.47, 26.0], [-2.96, -7.78, 36.49], [-7.89, -8.49, 35.09], [-2.95, -7.77, 33.45], [-7.88, -8.49, 31.92], [-2.99, -7.82, 30.33], [-7.84, -8.41, 28.8], [-3.1, -7.86, 27.29], [-7.83, -8.22, 26.02], [-8.68, -10.64, 36.49], [-6.62, -11.35, 35.09], [-8.67, -10.63, 33.45], [-6.61, -11.35, 31.92], [-8.62, -10.55, 30.37], [-6.58, -11.38, 28.85], [-8.45, -10.5, 27.11], [-6.49, -11.33, 25.48], [-7.41, -13.49, 36.49], [-5.34, -14.21, 35.09], [-7.4, -13.48, 33.45], [-5.34, -14.2, 31.92], [-7.42, -13.5, 30.33], [-5.38, -14.21, 28.82], [-7.44, -13.21, 27.09], [-5.47, -14.5, 26.12], [-1.37, -3.5, 36.49], [-6.3, -4.21, 35.09], [-1.36, -3.49, 33.45], [-6.29, -4.2, 31.92], [-1.36, -3.47, 30.38], [-6.27, -4.16, 28.94], [-1.2, -3.4, 27.14], [-6.15, -4.14, 25.65], [-7.1, -6.35, 36.49], [-5.03, -7.06, 35.09], [-7.09, -6.34, 33.45], [-5.02, -7.06, 31.92], [-7.13, -6.34, 30.37], [-5.16, -7.18, 28.82], [-7.13, -6.06, 27.28], [-5.27, -7.17, 25.77], [-5.82, -9.21, 36.49], [-3.76, -9.92, 35.09], [-5.81, -9.2, 33.45], [-3.75, -9.92, 31.92], [-5.8, -9.26, 30.33], [-3.69, -10.04, 28.79], [-5.73, -9.36, 27.16], [-3.61, -9.96, 25.75], [-5.51, -2.07, 36.49], [-3.44, -2.78, 35.09], [-5.5, -2.06, 33.45], [-3.43, -2.78, 31.92], [-5.45, -2.02, 30.41], [-3.45, -3.07, 28.86], [-5.45, -2.14, 27.38], [-3.44, -3.18, 25.83], [-4.24, -4.92, 36.49], [-2.17, -5.64, 35.09], [-4.22, -4.91, 33.45], [-2.16, -5.63, 31.92], [-4.26, -5.06, 30.38], [-2.21, -5.63, 28.82], [-4.35, -5.16, 27.25], [-2.23, -5.64, 25.84], [-2.65, -0.64, 36.49], [-0.58, -1.35, 35.09], [-2.64, -0.63, 33.45], [-0.57, -1.35, 31.92], [-2.65, -0.64, 30.38], [-0.52, -1.27, 28.91], [-2.75, -0.99, 27.46], [-0.46, -0.99, 26.24]], "largest_force_eV_per_A": 0.06}, "notes_on_the_results": {"warnings": ["Alone, the slab of AuZn has rearranged, moving an atom of Zn by 2.1 Å. Its bare levels are that slab's, and the work is measured against it."]}, "run_times": ["structure search with the learned potential PET-MAD and D3 (184 atoms): 382 s on 16 vCPUs (AMD EPYC).", "r²SCAN+rVV10 relaxation of a slab in our DFT code, 5 runs (88 to 184 atoms): 164 to 1,217 s each on 16 vCPUs (AMD EPYC).", "r²SCAN+rVV10 single point of a slab in our DFT code, 2 runs (184 atoms): 273 to 350 s each on 60 vCPUs (AMD EPYC).", "r²SCAN+rVV10 single point of a slab in our DFT code, 3 runs (88 to 96 atoms): 100 to 152 s each on 16 vCPUs (AMD EPYC, Intel Xeon)."]}